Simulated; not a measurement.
{"material": "amorphous Hf₀.₉Sc₀.₁O₁.₉₅ on Si", "family": "amorphous oxides melted in DFT on cubic channels", "design": {"channel": "Si", "host": "Hf", "guest": "Sc", "share": 0.1, "nitrogen": 0}, "what": "one periodic stack of amorphous Hf₀.₉Sc₀.₁O₁.₉₅ and Si(001), with two interfaces", "formula": "Hf34Sc4O90Si88", "method": "A stack is periodic, with two abrupt interfaces on Si(001), and has no native oxide, interlayer, hydrogen or fixed charge. The insulator has just enough extra anions to take the electrons of the faces' cut bonds. The insulator was first melted and quenched between the faces by the learned potential PET-MAD. It was melted again by Langevin dynamics in r²SCAN (420 eV, Γ point, steps of 3 fs, every mass set to 25 u), for 3.6 ps at 4500 K, and cooled over 8.1 ps. The channel was held as the potential had left it, and its outer three planes were freed below 1100 K. Then r²SCAN relaxed it for up to about eight steps at one k-point, with the channel's inner planes held, and lined up the two sides by the potentials at their atoms. The insulator's edges are medians over 6 cells of the glass alone, which PET-MAD quenched and r²SCAN relaxed. They are from PBE0 with 1/ε∞ of exact exchange, in one snapshot of PET-MAD's zero-point and 300 K vibrations. The channel's edges are HSE06's at r²SCAN's lattice, with the valence edge raised as spin–orbit coupling raises r²SCAN's. The code is our DFT code, but for the channel's lattice and spin–orbit shift and the glass's ε∞, which are VASP's.", "check_against_measurements": {"summary": "This method failed its check, on eight pairs whose measured values were already known, all by internal photoemission in one group. The insulator's conduction edge over the channel's valence edge was 0.46 eV off about its mean miss (root mean square), where 0.35 was asked. The same stacks gave about 0.6 without the DFT melt, and one value for every pair would give 0.22. The edge lay 0.4 eV too low on silicon, on average, with ZrO₂'s 0.9 eV too low, and 0.4 eV too high on Ge and GaAs. Barriers for holes weren't scored. The channel's gap, which the barrier for electrons subtracts, is unchecked, as are the density, the permittivity and the bonds.", "properties": {}}, "caveats": ["The channel's faces keep much of the shape that the potential gave them. In trials, about three quarters of silicon's bonds to the insulator outlasted the DFT melt, and a third of Ge's and GaAs's. A silica-rich glass may melt only in part, as half or more of a silica layer's bonds outlasted it too.", "A stack has a gap if r²SCAN gives it over 0.3 eV at its one k-point. The others are averaged in, and the mean is unsound if they are the majority.", "By our own rule, a cell is partly crystallised if its cations' strongest Bragg peak is over half a perfect crystal's. Glassy ones have 0.15 to 0.4 of it, and some lie between.", "The hybrid's gaps of these glasses can miss those of real films by about 2 eV either way. Silica's is 9.9 eV against a measured 8.9 (Afanas'ev and Stesmans, 2000)."], "against_photoemission": "This very pair wasn't compared. In the check's HfO₂ on Si, the insulator's conduction edge over the channel's valence edge is 0.22 eV below the median of 3 series of measurements (whose values span 0.1 eV), and the barrier for holes is 0.84 eV above the median of 6 series of measurements (whose values span 0.6 eV). In the check's Hf₀.₉Si₀.₁O₂ on Si, without the DFT melt, the insulator's conduction edge over the channel's valence edge is 0.25 eV below one group's measured value, and the barrier for holes is 0.63 eV above one group's measured value. This design may miss by another amount.", "this_stack": {"electron_barrier_ev": 1.416, "hole_barrier_ev": 3.527, "r2scan_gap_at_one_k_point_ev": 1.236}, "mean_of_all_stacks": {"electron_barrier_ev": 1.603, "hole_barrier_ev": 3.341, "percent_with_a_gap": 100.0}, "partly_crystallised": false, "strongest_bragg_peak_of_the_cations": 0.272, "mean_atom_of_the_channel_faces": {"bonds_to_insulator_anions": 2.0, "bonds_to_insulator_cations": 0.0, "bonds_along_the_face": 0.0, "share_with_under_four_bonds": 0.0}, "largest_force_left_ev_angstrom": 0.103, "without_the_dft_melt": {"electron_barrier_ev": 1.327, "hole_barrier_ev": 3.617}, "share_of_face_bonds_that_outlasted_the_dft_melt": 0.78, "share_of_insulator_bonds_that_outlasted_it": 0.16, "oxygen_oxygen_bonds": 0, "structure_from_learned_potential": {"lattice_angstrom": [[10.88, 0.0, 0.0], [0.0, 10.88, 0.0], [0.0, 0.0, 30.343]], "sites_fractional": [["Si", 0.0139, 0.0172, 0.4502], ["Si", 0.2307, 0.2325, 0.4513], ["Si", 0.9717, 0.4785, 0.4526], ["Si", 0.2761, 0.7663, 0.4449], ["Si", 0.4796, 0.9749, 0.4498], ["Si", 0.7675, 0.2695, 0.4479], ["Si", 0.5093, 0.509, 0.4496], ["Si", 0.7306, 0.7011, 0.4572], ["Si", 0.1239, 0.3781, 0.4078], ["Si", 0.3759, 0.1243, 0.4062], ["Si", 0.1211, 0.8717, 0.4056], ["Si", 0.3809, 0.6233, 0.4016], ["Si", 0.6234, 0.3745, 0.4038], ["Si", 0.8736, 0.1239, 0.4043], ["Si", 0.6312, 0.8644, 0.4101], ["Si", 0.8692, 0.6157, 0.4047], ["Si", 0.0015, 0.251, 0.36], ["Si", 0.2476, 0.9999, 0.3601], ["Si", 0.9957, 0.7467, 0.3607], ["Si", 0.2485, 0.4989, 0.36], ["Si", 0.4986, 0.2485, 0.3599], ["Si", 0.7479, 0.9949, 0.3613], ["Si", 0.5057, 0.7518, 0.3591], ["Si", 0.7467, 0.4971, 0.3579], ["Si", 0.125, 0.125, 0.3137], ["Si", 0.375, 0.375, 0.3137], ["Si", 0.125, 0.625, 0.3137], ["Si", 0.375, 0.875, 0.3137], ["Si", 0.625, 0.125, 0.3137], ["Si", 0.875, 0.375, 0.3137], ["Si", 0.625, 0.625, 0.3137], ["Si", 0.875, 0.875, 0.3137], ["Si", 0.0, 0.0, 0.2689], ["Si", 0.25, 0.25, 0.2689], ["Si", 0.0, 0.5, 0.2689], ["Si", 0.25, 0.75, 0.2689], ["Si", 0.5, 0.0, 0.2689], ["Si", 0.75, 0.25, 0.2689], ["Si", 0.5, 0.5, 0.2689], ["Si", 0.75, 0.75, 0.2689], ["Si", 0.125, 0.375, 0.2241], ["Si", 0.375, 0.125, 0.2241], ["Si", 0.125, 0.875, 0.2241], ["Si", 0.375, 0.625, 0.2241], ["Si", 0.625, 0.375, 0.2241], ["Si", 0.875, 0.125, 0.2241], ["Si", 0.625, 0.875, 0.2241], ["Si", 0.875, 0.625, 0.2241], ["Si", 0.0, 0.25, 0.1793], ["Si", 0.25, 0.0, 0.1793], ["Si", 0.0, 0.75, 0.1793], ["Si", 0.25, 0.5, 0.1793], ["Si", 0.5, 0.25, 0.1793], ["Si", 0.75, 0.0, 0.1793], ["Si", 0.5, 0.75, 0.1793], ["Si", 0.75, 0.5, 0.1793], ["Si", 0.125, 0.125, 0.1345], ["Si", 0.375, 0.375, 0.1345], ["Si", 0.125, 0.625, 0.1345], ["Si", 0.375, 0.875, 0.1345], ["Si", 0.625, 0.125, 0.1345], ["Si", 0.875, 0.375, 0.1345], ["Si", 0.625, 0.625, 0.1345], ["Si", 0.875, 0.875, 0.1345], ["Si", 0.0002, 0.0021, 0.0881], ["Si", 0.2518, 0.2487, 0.0878], ["Si", 0.001, 0.5005, 0.0914], ["Si", 0.2504, 0.7503, 0.0918], ["Si", 0.5038, 0.9958, 0.0875], ["Si", 0.7545, 0.2442, 0.0896], ["Si", 0.5008, 0.4994, 0.0895], ["Si", 0.7473, 0.7512, 0.0876], ["Si", 0.1217, 0.3773, 0.0456], ["Si", 0.3846, 0.1282, 0.0426], ["Si", 0.1349, 0.8793, 0.0465], ["Si", 0.3643, 0.6186, 0.0473], ["Si", 0.6344, 0.3773, 0.0474], ["Si", 0.8736, 0.1189, 0.0402], ["Si", 0.6216, 0.866, 0.0377], ["Si", 0.8791, 0.6246, 0.0466], ["Si", 0.9807, 0.2749, 0.001], ["Si", 0.2819, 0.9784, 0.0005], ["Si", 0.0234, 0.7367, 0.0058], ["Si", 0.22, 0.5218, 0.9994], ["Si", 0.5335, 0.2414, 0.0011], ["Si", 0.7258, 0.0164, 0.992], ["Si", 0.4632, 0.7473, 0.9986], ["Si", 0.7751, 0.4814, 0.0018], ["Hf", 0.7394, 0.7415, 0.7361], ["O", 0.1886, 0.1805, 0.7068], ["Hf", 0.9041, 0.8827, 0.9099], ["O", 0.9965, 0.0344, 0.9036], ["O", 0.6863, 0.6569, 0.6057], ["O", 0.706, 0.2142, 0.4917], ["Hf", 0.5644, 0.0072, 0.6866], ["Hf", 0.6283, 0.1955, 0.7976], ["O", 0.4718, 0.9153, 0.6341], ["O", 0.6144, 0.8736, 0.7338], ["O", 0.7112, 0.5297, 0.8648], ["O", 0.2384, 0.6991, 0.4902], ["O", 0.7124, 0.9371, 0.5604], ["O", 0.1001, 0.6793, 0.5681], ["O", 0.534, 0.1234, 0.5879], ["Hf", 0.0277, 0.7833, 0.7176], ["O", 0.2783, 0.1641, 0.7899], ["O", 0.3714, 0.875, 0.4606], ["Sc", 0.7757, 0.5512, 0.6532], ["O", 0.7907, 0.7242, 0.9009], ["O", 0.1095, 0.6957, 0.7695], ["Hf", 0.3562, 0.062, 0.6058], ["O", 0.3984, 0.9129, 0.7156], ["O", 0.4884, 0.5613, 0.8749], ["O", 0.4879, 0.0578, 0.9195], ["O", 0.2969, 0.3995, 0.7653], ["O", 0.8324, 0.1839, 0.8176], ["Hf", 0.2923, 0.682, 0.5513], ["Sc", 0.6054, 0.8231, 0.5966], ["Hf", 0.5823, 0.4857, 0.8175], ["O", 0.9167, 0.1494, 0.6467], ["Hf", 0.5147, 0.2815, 0.633], ["O", 0.7305, 0.1156, 0.7454], ["O", 0.8744, 0.3665, 0.4644], ["O", 0.4528, 0.6548, 0.6467], ["Hf", 0.5287, 0.5571, 0.5926], ["O", 0.3423, 0.2492, 0.6016], ["O", 0.4676, 0.6587, 0.9545], ["Hf", 0.648, 0.0993, 0.5378], ["O", 0.4286, 0.368, 0.6899], ["O", 0.6539, 0.1834, 0.6667], ["O", 0.7325, 0.6644, 0.7948], ["O", 0.7079, 0.9323, 0.6486], ["Hf", 0.3528, 0.2354, 0.7282], ["Sc", 0.4691, 0.9292, 0.7791], ["O", 0.2784, 0.806, 0.5986], ["O", 0.9095, 0.8009, 0.5878], ["O", 0.2203, 0.9835, 0.8684], ["O", 0.0368, 0.9855, 0.8088], ["O", 0.1467, 0.7466, 0.6672], ["O", 0.6801, 0.3665, 0.7813], ["O", 0.6462, 0.9959, 0.8062], ["O", 0.483, 0.7154, 0.5588], ["O", 0.8713, 0.4898, 0.5868], ["Hf", 0.0906, 0.8306, 0.6094], ["O", 0.2475, 0.0264, 0.9507], ["O", 0.1206, 0.9507, 0.7267], ["O", 0.7524, 0.9724, 0.9405], ["O", 0.3122, 0.7822, 0.8019], ["Sc", 0.3668, 0.3579, 0.5429], ["O", 0.969, 0.8112, 0.9647], ["O", 0.5541, 0.8198, 0.9014], ["Hf", 0.8529, 0.6472, 0.8442], ["O", 0.2456, 0.2601, 0.5045], ["Hf", 0.9219, 0.638, 0.5486], ["Hf", 0.1382, 0.1379, 0.9104], ["O", 0.0846, 0.2837, 0.87], ["O", 0.8478, 0.3742, 0.6645], ["O", 0.0009, 0.5428, 0.4994], ["Hf", 0.2815, 0.6115, 0.777], ["O", 0.5281, 0.0247, 0.4967], ["O", 0.2643, 0.7584, 0.8914], ["O", 0.9847, 0.9999, 0.5027], ["O", 0.8761, 0.377, 0.9847], ["O", 0.4242, 0.1355, 0.6704], ["O", 0.4959, 0.3078, 0.9548], ["O", 0.121, 0.6323, 0.9886], ["O", 0.9455, 0.4987, 0.8329], ["O", 0.262, 0.0375, 0.5515], ["O", 0.076, 0.2899, 0.7874], ["O", 0.6571, 0.6031, 0.705], ["O", 0.8801, 0.8568, 0.7548], ["Hf", 0.6298, 0.9763, 0.8746], ["O", 0.4365, 0.4434, 0.4892], ["Hf", 0.8383, 0.0067, 0.7923], ["O", 0.0667, 0.2231, 0.9619], ["O", 0.3021, 0.232, 0.8829], ["Hf", 0.8143, 0.2143, 0.6974], ["Hf", 0.0754, 0.0595, 0.6717], ["O", 0.4826, 0.3274, 0.8327], ["Hf", 0.1081, 0.1149, 0.5353], ["O", 0.5979, 0.4561, 0.6467], ["Hf", 0.1135, 0.1066, 0.7669], ["Hf", 0.4842, 0.5439, 0.7008], ["Hf", 0.323, 0.5887, 0.8998], ["Hf", 0.3686, 0.9182, 0.9035], ["O", 0.8811, 0.6745, 0.6956], ["O", 0.0469, 0.261, 0.57], ["O", 0.7028, 0.5492, 0.9626], ["O", 0.3762, 0.866, 0.9803], ["Hf", 0.8479, 0.9773, 0.6064], ["O", 0.6147, 0.6072, 0.4677], ["O", 0.3393, 0.5189, 0.5743], ["O", 0.9575, 0.1258, 0.73], ["O", 0.1244, 0.1229, 0.4615], ["O", 0.6355, 0.1357, 0.9892], ["O", 0.7975, 0.1606, 0.5764], ["O", 0.633, 0.1683, 0.8656], ["Hf", 0.8959, 0.3029, 0.599], ["Hf", 0.6261, 0.6431, 0.9137], ["O", 0.537, 0.3761, 0.5728], ["O", 0.8049, 0.7114, 0.5036], ["Hf", 0.2463, 0.3246, 0.825], ["O", 0.4793, 0.5705, 0.7721], ["O", 0.8068, 0.9281, 0.853], ["Hf", 0.1529, 0.8431, 0.8339], ["O", 0.0384, 0.0121, 0.5907], ["O", 0.2568, 0.5149, 0.8424], ["O", 0.3289, 0.6503, 0.7148], ["O", 0.4531, 0.958, 0.8449], ["O", 0.9696, 0.9069, 0.6614], ["Hf", 0.9481, 0.3209, 0.8306], ["O", 0.224, 0.9785, 0.6456], ["Hf", 0.4798, 0.2295, 0.8968], ["O", 0.4927, 0.127, 0.755], ["O", 0.2687, 0.4865, 0.9502], ["O", 0.0031, 0.7666, 0.8615], ["Hf", 0.3329, 0.7999, 0.6679]]}, "structure_after_r2scan_melt": {"lattice_angstrom": [[10.88, 0.0, 0.0], [0.0, 10.88, 0.0], [0.0, 0.0, 30.343]], "sites_fractional": [["Si", 0.0242, 0.028, 0.4539], ["Si", 0.2324, 0.2326, 0.4468], ["Si", 0.9813, 0.4811, 0.4489], ["Si", 0.2869, 0.7642, 0.4495], ["Si", 0.4832, 0.9786, 0.451], ["Si", 0.783, 0.2696, 0.441], ["Si", 0.5375, 0.5044, 0.4463], ["Si", 0.7295, 0.7242, 0.4559], ["Si", 0.1236, 0.3736, 0.4037], ["Si", 0.3804, 0.125, 0.406], ["Si", 0.1323, 0.874, 0.4093], ["Si", 0.3835, 0.6147, 0.4059], ["Si", 0.6343, 0.3703, 0.3987], ["Si", 0.89, 0.1215, 0.4026], ["Si", 0.6332, 0.8772, 0.4094], ["Si", 0.8754, 0.628, 0.407], ["Si", 0.0038, 0.2521, 0.3572], ["Si", 0.2505, 0.0028, 0.361], ["Si", 0.0032, 0.7537, 0.3614], ["Si", 0.249, 0.4981, 0.359], ["Si", 0.5012, 0.2497, 0.3583], ["Si", 0.7509, 0.0003, 0.3605], ["Si", 0.5051, 0.7529, 0.3613], ["Si", 0.7545, 0.5056, 0.3584], ["Si", 0.125, 0.125, 0.3137], ["Si", 0.375, 0.375, 0.3137], ["Si", 0.125, 0.625, 0.3137], ["Si", 0.375, 0.875, 0.3137], ["Si", 0.625, 0.125, 0.3137], ["Si", 0.875, 0.375, 0.3137], ["Si", 0.625, 0.625, 0.3137], ["Si", 0.875, 0.875, 0.3137], ["Si", 0.0, 0.0, 0.2689], ["Si", 0.25, 0.25, 0.2689], ["Si", 0.0, 0.5, 0.2689], ["Si", 0.25, 0.75, 0.2689], ["Si", 0.5, 0.0, 0.2689], ["Si", 0.75, 0.25, 0.2689], ["Si", 0.5, 0.5, 0.2689], ["Si", 0.75, 0.75, 0.2689], ["Si", 0.125, 0.375, 0.2241], ["Si", 0.375, 0.125, 0.2241], ["Si", 0.125, 0.875, 0.2241], ["Si", 0.375, 0.625, 0.2241], ["Si", 0.625, 0.375, 0.2241], ["Si", 0.875, 0.125, 0.2241], ["Si", 0.625, 0.875, 0.2241], ["Si", 0.875, 0.625, 0.2241], ["Si", 0.0, 0.25, 0.1793], ["Si", 0.25, 0.0, 0.1793], ["Si", 0.0, 0.75, 0.1793], ["Si", 0.25, 0.5, 0.1793], ["Si", 0.5, 0.25, 0.1793], ["Si", 0.75, 0.0, 0.1793], ["Si", 0.5, 0.75, 0.1793], ["Si", 0.75, 0.5, 0.1793], ["Si", 0.125, 0.125, 0.1345], ["Si", 0.375, 0.375, 0.1345], ["Si", 0.125, 0.625, 0.1345], ["Si", 0.375, 0.875, 0.1345], ["Si", 0.625, 0.125, 0.1345], ["Si", 0.875, 0.375, 0.1345], ["Si", 0.625, 0.625, 0.1345], ["Si", 0.875, 0.875, 0.1345], ["Si", 0.0014, 0.9979, 0.0895], ["Si", 0.2508, 0.2515, 0.0882], ["Si", 0.0023, 0.4943, 0.0899], ["Si", 0.251, 0.7458, 0.0902], ["Si", 0.5006, 0.9998, 0.0866], ["Si", 0.7489, 0.2514, 0.0892], ["Si", 0.5005, 0.4975, 0.088], ["Si", 0.7482, 0.7494, 0.0888], ["Si", 0.1229, 0.3694, 0.0416], ["Si", 0.3745, 0.1281, 0.0422], ["Si", 0.1241, 0.8746, 0.0441], ["Si", 0.3689, 0.6193, 0.0419], ["Si", 0.6276, 0.3762, 0.0432], ["Si", 0.8716, 0.1184, 0.0439], ["Si", 0.6184, 0.8635, 0.0399], ["Si", 0.8772, 0.6171, 0.0473], ["Si", 0.9719, 0.2626, 0.9986], ["Si", 0.2606, 0.9869, 0.9997], ["Si", 0.0159, 0.7221, 0.0032], ["Si", 0.22, 0.5167, 0.9973], ["Si", 0.5245, 0.2296, 0.9988], ["Si", 0.7277, 0.0149, 0.9992], ["Si", 0.4573, 0.7679, 0.9956], ["Si", 0.7784, 0.479, 0.0005], ["Hf", 0.4658, 0.5479, 0.7174], ["O", 0.2217, 0.0454, 0.6503], ["Hf", 0.842, 0.8345, 0.9126], ["O", 0.6707, 0.7523, 0.9053], ["O", 0.2383, 0.6881, 0.6446], ["O", 0.7171, 0.215, 0.4864], ["Hf", 0.6962, 0.1242, 0.6345], ["Hf", 0.6588, 0.0298, 0.8268], ["O", 0.4652, 0.9684, 0.6923], ["O", 0.5736, 0.679, 0.8324], ["O", 0.5476, 0.4997, 0.8866], ["O", 0.2363, 0.7027, 0.4945], ["O", 0.5617, 0.0173, 0.6038], ["O", 0.0615, 0.4759, 0.8831], ["O", 0.285, 0.5693, 0.5782], ["Hf", 0.7461, 0.6054, 0.6808], ["O", 0.9532, 0.1552, 0.8633], ["O", 0.3843, 0.87, 0.4668], ["Sc", 0.4766, 0.5134, 0.824], ["O", 0.8778, 0.664, 0.8797], ["O", 0.3018, 0.3356, 0.6067], ["Hf", 0.4042, 0.0488, 0.6404], ["O", 0.5391, 0.5405, 0.5977], ["O", 0.6191, 0.8741, 0.774], ["O", 0.3944, 0.3215, 0.8585], ["O", 0.0976, 0.5805, 0.7791], ["O", 0.0289, 0.2511, 0.741], ["Hf", 0.1387, 0.6206, 0.5404], ["Sc", 0.478, 0.9379, 0.5531], ["Hf", 0.2323, 0.7105, 0.8023], ["O", 0.0152, 0.2104, 0.5808], ["Hf", 0.1855, 0.4941, 0.6344], ["O", 0.7559, 0.1501, 0.7883], ["O", 0.8722, 0.3785, 0.4621], ["O", 0.4299, 0.4225, 0.7635], ["Hf", 0.8829, 0.9086, 0.6604], ["O", 0.3501, 0.0857, 0.5695], ["O", 0.9864, 0.9292, 0.8876], ["Hf", 0.6677, 0.3335, 0.5312], ["O", 0.9755, 0.0454, 0.782], ["O", 0.5203, 0.2934, 0.5682], ["O", 0.2579, 0.1741, 0.7929], ["O", 0.8518, 0.4705, 0.6513], ["Hf", 0.8661, 0.1386, 0.7308], ["Sc", 0.417, 0.2598, 0.7947], ["O", 0.8674, 0.2316, 0.6585], ["O", 0.7943, 0.9848, 0.6049], ["O", 0.7806, 0.9685, 0.9525], ["O", 0.1618, 0.0138, 0.8429], ["O", 0.0754, 0.3393, 0.6514], ["O", 0.7816, 0.5393, 0.8172], ["O", 0.1097, 0.8164, 0.7663], ["O", 0.9813, 0.0341, 0.6921], ["O", 0.5297, 0.212, 0.6529], ["Hf", 0.0113, 0.6927, 0.7266], ["O", 0.2044, 0.025, 0.9512], ["O", 0.6028, 0.4705, 0.679], ["O", 0.3296, 0.809, 0.8494], ["O", 0.1496, 0.2565, 0.8757], ["Sc", 0.0657, 0.1459, 0.6467], ["O", 0.9055, 0.7336, 0.7886], ["O", 0.6533, 0.154, 0.8735], ["Hf", 0.7187, 0.7227, 0.7911], ["O", 0.2917, 0.2937, 0.4922], ["Hf", 0.6807, 0.6431, 0.5649], ["Hf", 0.9514, 0.3186, 0.8907], ["O", 0.4915, 0.0959, 0.8002], ["O", 0.4827, 0.7099, 0.6767], ["O", 0.3553, 0.8727, 0.6083], ["Hf", 0.7717, 0.3451, 0.8031], ["O", 0.527, 0.0284, 0.4993], ["O", 0.3713, 0.8899, 0.9898], ["O", 0.9553, 0.0086, 0.5021], ["O", 0.8776, 0.3738, 0.982], ["O", 0.362, 0.4833, 0.6664], ["O", 0.4988, 0.2799, 0.9487], ["O", 0.9405, 0.7701, 0.9616], ["O", 0.7474, 0.0307, 0.6895], ["O", 0.0983, 0.7688, 0.5728], ["O", 0.0186, 0.982, 0.6087], ["O", 0.5294, 0.7566, 0.5644], ["O", 0.8734, 0.5563, 0.7282], ["Hf", 0.3452, 0.991, 0.823], ["O", 0.5513, 0.441, 0.4962], ["Hf", 0.9595, 0.4019, 0.7033], ["O", 0.0051, 0.2111, 0.9472], ["O", 0.2647, 0.4635, 0.9493], ["Hf", 0.4119, 0.6847, 0.6139], ["Hf", 0.9155, 0.0674, 0.562], ["O", 0.3849, 0.6694, 0.7602], ["Hf", 0.3467, 0.2512, 0.5521], ["O", 0.7752, 0.2209, 0.579], ["Hf", 0.0748, 0.1896, 0.8059], ["Hf", 0.7174, 0.5727, 0.8915], ["Hf", 0.0909, 0.0723, 0.9031], ["Hf", 0.2431, 0.4207, 0.8873], ["O", 0.8053, 0.3253, 0.7385], ["O", 0.0857, 0.5441, 0.6908], ["O", 0.7318, 0.5389, 0.9547], ["O", 0.0882, 0.732, 0.846], ["Hf", 0.9126, 0.3665, 0.6011], ["O", 0.6086, 0.6335, 0.4539], ["O", 0.052, 0.4931, 0.5861], ["O", 0.7737, 0.3738, 0.8823], ["O", 0.1315, 0.1306, 0.4657], ["O", 0.6287, 0.124, 0.9893], ["O", 0.5946, 0.3527, 0.817], ["O", 0.2996, 0.5486, 0.8429], ["Hf", 0.48, 0.8329, 0.7335], ["Hf", 0.4911, 0.7798, 0.8834], ["O", 0.7684, 0.4627, 0.5617], ["O", 0.7534, 0.7226, 0.5094], ["Hf", 0.9812, 0.579, 0.8326], ["O", 0.0406, 0.8028, 0.6707], ["O", 0.6313, 0.6392, 0.7405], ["Hf", 0.9943, 0.8828, 0.8195], ["O", 0.0308, 0.532, 0.4955], ["O", 0.4574, 0.7225, 0.9443], ["O", 0.3402, 0.8975, 0.7696], ["O", 0.7943, 0.8904, 0.8378], ["O", 0.8299, 0.772, 0.7034], ["Hf", 0.4892, 0.3862, 0.6304], ["O", 0.7495, 0.6949, 0.6206], ["Hf", 0.5712, 0.307, 0.8894], ["O", 0.9595, 0.3578, 0.8204], ["O", 0.1198, 0.6226, 0.9851], ["O", 0.5063, 0.9473, 0.8634], ["Hf", 0.167, 0.8517, 0.6247]]}, "structure_after_r2scan": {"lattice_angstrom": [[10.88, 0.0, 0.0], [0.0, 10.88, 0.0], [0.0, 0.0, 30.343]], "sites_fractional": [["Si", 0.0223, 0.0297, 0.4535], ["Si", 0.2294, 0.2348, 0.4469], ["Si", 0.9782, 0.4837, 0.4509], ["Si", 0.2812, 0.7689, 0.4473], ["Si", 0.4816, 0.9807, 0.4489], ["Si", 0.7811, 0.2686, 0.4423], ["Si", 0.5294, 0.4939, 0.4514], ["Si", 0.7254, 0.7154, 0.4581], ["Si", 0.1202, 0.3772, 0.4047], ["Si", 0.3758, 0.1254, 0.4047], ["Si", 0.1252, 0.8754, 0.4085], ["Si", 0.3829, 0.615, 0.4072], ["Si", 0.6326, 0.3715, 0.4003], ["Si", 0.885, 0.1206, 0.4027], ["Si", 0.6281, 0.8668, 0.4094], ["Si", 0.8719, 0.6271, 0.4078], ["Si", 0.0022, 0.2513, 0.3576], ["Si", 0.2479, 0.9998, 0.3598], ["Si", 0.9993, 0.7517, 0.3616], ["Si", 0.2506, 0.5, 0.3603], ["Si", 0.4993, 0.2482, 0.3585], ["Si", 0.7491, 0.9952, 0.361], ["Si", 0.5035, 0.7463, 0.3605], ["Si", 0.7534, 0.5049, 0.3582], ["Si", 0.125, 0.125, 0.3137], ["Si", 0.375, 0.375, 0.3137], ["Si", 0.125, 0.625, 0.3137], ["Si", 0.375, 0.875, 0.3137], ["Si", 0.625, 0.125, 0.3137], ["Si", 0.875, 0.375, 0.3137], ["Si", 0.625, 0.625, 0.3137], ["Si", 0.875, 0.875, 0.3137], ["Si", 0.0, 0.0, 0.2689], ["Si", 0.25, 0.25, 0.2689], ["Si", 0.0, 0.5, 0.2689], ["Si", 0.25, 0.75, 0.2689], ["Si", 0.5, 0.0, 0.2689], ["Si", 0.75, 0.25, 0.2689], ["Si", 0.5, 0.5, 0.2689], ["Si", 0.75, 0.75, 0.2689], ["Si", 0.125, 0.375, 0.2241], ["Si", 0.375, 0.125, 0.2241], ["Si", 0.125, 0.875, 0.2241], ["Si", 0.375, 0.625, 0.2241], ["Si", 0.625, 0.375, 0.2241], ["Si", 0.875, 0.125, 0.2241], ["Si", 0.625, 0.875, 0.2241], ["Si", 0.875, 0.625, 0.2241], ["Si", 0.0, 0.25, 0.1793], ["Si", 0.25, 0.0, 0.1793], ["Si", 0.0, 0.75, 0.1793], ["Si", 0.25, 0.5, 0.1793], ["Si", 0.5, 0.25, 0.1793], ["Si", 0.75, 0.0, 0.1793], ["Si", 0.5, 0.75, 0.1793], ["Si", 0.75, 0.5, 0.1793], ["Si", 0.125, 0.125, 0.1345], ["Si", 0.375, 0.375, 0.1345], ["Si", 0.125, 0.625, 0.1345], ["Si", 0.375, 0.875, 0.1345], ["Si", 0.625, 0.125, 0.1345], ["Si", 0.875, 0.375, 0.1345], ["Si", 0.625, 0.625, 0.1345], ["Si", 0.875, 0.875, 0.1345], ["Si", 0.9976, 0.0022, 0.0887], ["Si", 0.2484, 0.2533, 0.0879], ["Si", 0.0022, 0.4966, 0.0905], ["Si", 0.2484, 0.7512, 0.089], ["Si", 0.4976, 0.0016, 0.087], ["Si", 0.7494, 0.2518, 0.0894], ["Si", 0.4981, 0.5033, 0.0873], ["Si", 0.7456, 0.752, 0.088], ["Si", 0.1223, 0.3752, 0.0412], ["Si", 0.373, 0.1355, 0.0412], ["Si", 0.1219, 0.8776, 0.0442], ["Si", 0.3682, 0.626, 0.0409], ["Si", 0.6277, 0.3785, 0.0434], ["Si", 0.8711, 0.1256, 0.0428], ["Si", 0.6179, 0.8703, 0.0394], ["Si", 0.8783, 0.6234, 0.0479], ["Si", 0.9728, 0.2718, 0.9976], ["Si", 0.2568, 0.994, 0.9998], ["Si", 0.0157, 0.7284, 0.0027], ["Si", 0.2209, 0.5239, 0.9961], ["Si", 0.526, 0.2375, 0.9972], ["Si", 0.7249, 0.0215, 0.9989], ["Si", 0.4558, 0.7777, 0.9946], ["Si", 0.7773, 0.4853, 0.0018], ["Hf", 0.4707, 0.5692, 0.7162], ["O", 0.2288, 0.0663, 0.6472], ["Hf", 0.8437, 0.8507, 0.913], ["O", 0.6731, 0.7698, 0.9044], ["O", 0.2486, 0.7142, 0.6451], ["O", 0.7226, 0.2172, 0.4886], ["Hf", 0.702, 0.1512, 0.6324], ["Hf", 0.6603, 0.0501, 0.8251], ["O", 0.46, 0.988, 0.6898], ["O", 0.5707, 0.6985, 0.8304], ["O", 0.5532, 0.5158, 0.8858], ["O", 0.2345, 0.7057, 0.4919], ["O", 0.5728, 0.0394, 0.6051], ["O", 0.0636, 0.4946, 0.8816], ["O", 0.2895, 0.5994, 0.5776], ["Hf", 0.753, 0.6255, 0.6809], ["O", 0.9558, 0.1746, 0.8626], ["O", 0.3781, 0.8764, 0.4638], ["Sc", 0.4791, 0.5311, 0.824], ["O", 0.8804, 0.678, 0.881], ["O", 0.3316, 0.3661, 0.5989], ["Hf", 0.4116, 0.0816, 0.6381], ["O", 0.5474, 0.5657, 0.5951], ["O", 0.6228, 0.8987, 0.7716], ["O", 0.3989, 0.3425, 0.8583], ["O", 0.103, 0.6009, 0.7785], ["O", 0.0322, 0.2709, 0.7412], ["Hf", 0.1384, 0.6366, 0.5401], ["Sc", 0.4872, 0.9627, 0.5532], ["Hf", 0.2374, 0.7308, 0.8007], ["O", 0.0266, 0.2306, 0.5814], ["Hf", 0.1957, 0.5232, 0.6357], ["O", 0.7591, 0.1716, 0.7872], ["O", 0.8684, 0.3808, 0.4654], ["O", 0.4339, 0.4467, 0.763], ["Hf", 0.8876, 0.9296, 0.6592], ["O", 0.3762, 0.1222, 0.5669], ["O", 0.9881, 0.9448, 0.8881], ["Hf", 0.6891, 0.3521, 0.5302], ["O", 0.9775, 0.0642, 0.7814], ["O", 0.5605, 0.3113, 0.5736], ["O", 0.263, 0.1933, 0.7931], ["O", 0.8591, 0.4905, 0.6511], ["Hf", 0.8694, 0.1603, 0.7303], ["Sc", 0.4234, 0.2808, 0.7931], ["O", 0.8771, 0.2544, 0.6578], ["O", 0.803, 0.0124, 0.604], ["O", 0.7783, 0.9809, 0.9514], ["O", 0.1621, 0.0337, 0.8418], ["O", 0.0885, 0.3616, 0.6523], ["O", 0.7826, 0.5588, 0.816], ["O", 0.1146, 0.8391, 0.7655], ["O", 0.9851, 0.0552, 0.6914], ["O", 0.5307, 0.2326, 0.6545], ["Hf", 0.0153, 0.7182, 0.7261], ["O", 0.1978, 0.0408, 0.9527], ["O", 0.6094, 0.4929, 0.6779], ["O", 0.3301, 0.8287, 0.849], ["O", 0.1541, 0.2742, 0.8746], ["Sc", 0.075, 0.1663, 0.6464], ["O", 0.9071, 0.755, 0.7879], ["O", 0.6564, 0.1697, 0.8729], ["Hf", 0.7193, 0.7461, 0.791], ["O", 0.2798, 0.298, 0.492], ["Hf", 0.6915, 0.668, 0.5657], ["Hf", 0.9547, 0.3384, 0.8907], ["O", 0.4956, 0.1156, 0.7986], ["O", 0.4899, 0.7313, 0.6743], ["O", 0.3595, 0.8959, 0.6034], ["Hf", 0.7743, 0.368, 0.8006], ["O", 0.5311, 0.0316, 0.4957], ["O", 0.3652, 0.8963, 0.9882], ["O", 0.958, 0.0161, 0.5025], ["O", 0.8768, 0.3824, 0.9809], ["O", 0.3671, 0.498, 0.6668], ["O", 0.504, 0.296, 0.9481], ["O", 0.9373, 0.7831, 0.9623], ["O", 0.7511, 0.0605, 0.6878], ["O", 0.104, 0.7902, 0.5706], ["O", 0.0254, 0.0011, 0.6078], ["O", 0.5445, 0.7845, 0.565], ["O", 0.8821, 0.578, 0.7276], ["Hf", 0.3496, 0.0109, 0.8218], ["O", 0.5195, 0.4087, 0.4979], ["Hf", 0.9684, 0.4228, 0.7028], ["O", 0.0105, 0.2273, 0.9462], ["O", 0.2657, 0.4675, 0.9482], ["Hf", 0.4185, 0.7125, 0.6115], ["Hf", 0.9253, 0.0892, 0.5613], ["O", 0.3845, 0.6916, 0.7566], ["Hf", 0.3868, 0.2876, 0.5439], ["O", 0.7923, 0.2426, 0.5753], ["Hf", 0.08, 0.2068, 0.805], ["Hf", 0.7214, 0.5878, 0.895], ["Hf", 0.0923, 0.0903, 0.9025], ["Hf", 0.2458, 0.4374, 0.8852], ["O", 0.8112, 0.3492, 0.7371], ["O", 0.0926, 0.5701, 0.6904], ["O", 0.728, 0.5539, 0.9578], ["O", 0.0898, 0.7512, 0.8443], ["Hf", 0.9249, 0.3867, 0.6012], ["O", 0.6258, 0.6014, 0.4693], ["O", 0.0587, 0.5151, 0.5877], ["O", 0.7754, 0.393, 0.8846], ["O", 0.1321, 0.129, 0.4631], ["O", 0.6214, 0.1251, 0.9878], ["O", 0.5963, 0.3687, 0.8169], ["O", 0.304, 0.5718, 0.8424], ["Hf", 0.4825, 0.854, 0.7307], ["Hf", 0.493, 0.7953, 0.8826], ["O", 0.7848, 0.4871, 0.56], ["O", 0.7639, 0.7439, 0.5095], ["Hf", 0.982, 0.6002, 0.8305], ["O", 0.0446, 0.8244, 0.6693], ["O", 0.6347, 0.6642, 0.7391], ["Hf", 0.9958, 0.9049, 0.8191], ["O", 0.0325, 0.5412, 0.4957], ["O", 0.4615, 0.7339, 0.9433], ["O", 0.3454, 0.9174, 0.7691], ["O", 0.7932, 0.9094, 0.8365], ["O", 0.8346, 0.7952, 0.7027], ["Hf", 0.4998, 0.4093, 0.6295], ["O", 0.7631, 0.718, 0.6216], ["Hf", 0.5749, 0.3237, 0.8887], ["O", 0.9585, 0.3741, 0.82], ["O", 0.1181, 0.6295, 0.984], ["O", 0.5117, 0.9663, 0.8623], ["Hf", 0.1711, 0.8751, 0.6227]]}, "definitions": "The barrier for holes is the channel's valence edge less the insulator's, and that for electrons is the insulator's conduction edge less the channel's. By our own rule, the glass's valence edge passes over one filled level for every 20 anions, which in oxides usually puts it 0.2 to 0.7 eV under the highest, and with nitrogen can put it further. Its conduction edge passes over up to as many empty levels that are spread over fewer than ten atoms.", "run_times": ["r²SCAN and HSE06 on the channel's crystal in our DFT code (8 atoms): 26 s on 16 vCPUs (Intel Xeon).", "melt, quench and vibrations of the glass with PET-MAD, 6 runs (106 atoms): 2,211 to 2,326 s each on 4 vCPUs (AMD EPYC).", "r²SCAN relaxation of the glass in our DFT code, 6 runs (106 atoms): 157 to 809 s each on 16 vCPUs (AMD EPYC, Intel Xeon).", "levels of the glass in our DFT code, once with HSE06 and twice with dielectric-dependent PBE0, 6 runs (106 atoms): 526 to 819 s each on 16 vCPUs (AMD EPYC, Intel Xeon).", "melt and quench of the insulator on the channel with PET-MAD, 4 runs (216 atoms): 538 to 794 s each on 16 vCPUs (AMD EPYC, Intel Xeon).", "r²SCAN dynamics of the stack in our DFT code, 156 runs (216 atoms): 616 to 4,012 s each on 16 vCPUs (AMD EPYC, Intel Xeon).", "r²SCAN relaxation of the stack in our DFT code, 8 runs (216 atoms): 169 to 256 s each on 16 vCPUs (AMD EPYC, Intel Xeon)."]}